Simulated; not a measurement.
{"formula": "InB3O6", "space_group": "C2", "property": "Seebeck coefficient against doping and temperature", "of": {"carriers": "electrons"}, "method": {"name": "Boltzmann equation at a constant relaxation time, on r²SCAN's bands with spin–orbit coupling", "program": "The DFT code and BoltzTraP2 26.3.1", "known_error": "In our only tests with gaps over 1 eV in r²SCAN, on three oxides and TiCoSb, whose gaps reach 2.2 eV, it fell short of all 14 measured coefficients, typically by a third."}, "notes": ["BoltzTraP2 interpolated the bands from 205 k-points that symmetry leaves distinct, and misses further points near the edges by about 1 meV.", "Each mass is that of one parabolic band with as many electrons and the same conductivity or Seebeck coefficient.", "The values without an axis are for grains of all orientations side by side. In so low a symmetry the axes are the conductivity's principal ones, which are found anew at each doping and temperature.", "While one sign of carrier conducts, the coefficient depends on how the relaxation time changes with energy, and not on its length. The second set of values has scattering in proportion to the density of states, which in doped crystals missed measurements by more, nearly always falling short, and sometimes had the wrong sign.", "The highest power factor is sought among the dopings of 10¹⁷ to 10²¹ per cm³ that give the coefficient the carriers' own sign, and leave the Fermi level within 0.5 eV of the gap.", "Doping only moves the Fermi level in the static crystal's bands, which is crude at 10²¹ per cm³. Phonon drag and polarons are left out, and whether the crystal can be so doped or so heated isn't calculated.", "The remaining notes are on the crystal's structure and ground state.", "The gap in r²SCAN is typically 20 to 30% too narrow, by our tests."], "caution": "Some of these results are doubtful; see the notes after them.", "structure": {"cell": {"a": 6.169, "b": 5.973, "c": 6.522, "beta": 93.1}, "sites": [["In", "2a", 0, 0, 0], ["B", "2b", 0, 0.9042, 0.5], ["B", "4c", 0.2184, 0.2054, 0.7054], ["O", "4c", 0.0514, 0.0472, 0.6829], ["O", "4c", 0.1851, 0.7701, 0.4622], ["O", "4c", 0.2475, 0.7648, 0.0918]], "relaxed_in": "r²SCAN", "starting_structure": "a calculated one, made by putting other elements into a structure from the Materials Project or the Crystallography Open Database and relaxing it with the learned potential PET-OMat"}, "values": {"net_doping_per_cm3": [1e+18, 1e+19, 1e+20, 1e+21], "seebeck_coefficient_microvolt_per_K": {"300 K": [-430, -238, -82, null], "600 K": [-521, -325, -145, null], "900 K": [-575, -378, -190, -58]}, "seebeck_coefficient_with_scattering_by_density_of_states_microvolt_per_K": {"300 K": [-380, -192, -54, null], "600 K": [-470, -275, -104, null], "900 K": [-522, -325, -142, -18]}, "seebeck_coefficient_by_axis_microvolt_per_K": {"best conducting": {"300 K": [-429, -236, -81, null], "600 K": [-518, -322, -142, null], "900 K": [-570, -373, -185, -66]}, "second": {"300 K": [-431, -238, -83, null], "600 K": [-522, -326, -146, null], "900 K": [-577, -380, -192, -66]}, "third": {"300 K": [-431, -238, -83, null], "600 K": [-522, -326, -147, null], "900 K": [-578, -381, -194, -40]}}, "conductivity_over_relaxation_time_1e18_per_ohm_m_s": {"300 K": [0.045, 0.45, 4.3, null], "600 K": [0.043, 0.43, 4.2, null], "900 K": [0.042, 0.41, 4.0, 32]}, "conductivity_over_relaxation_time_by_axis_1e18_per_ohm_m_s": {"best conducting": {"300 K": [0.05, 0.5, 4.7, null], "600 K": [0.047, 0.47, 4.5, null], "900 K": [0.045, 0.44, 4.3, 35]}, "second": {"300 K": [0.044, 0.44, 4.2, null], "600 K": [0.043, 0.42, 4.1, null], "900 K": [0.041, 0.41, 4.0, 33]}, "third": {"300 K": [0.041, 0.41, 4.0, null], "600 K": [0.04, 0.4, 3.9, null], "900 K": [0.039, 0.39, 3.8, 29]}}, "fermi_level_above_the_conduction_band_bottom_eV": {"300 K": [-0.06, 0.0, 0.12, null], "600 K": [-0.18, -0.06, 0.1, null], "900 K": [-0.33, -0.14, 0.07, 0.49]}, "conductivity_mass_in_electron_masses": {"300 K": [0.63, 0.63, 0.66, null], "600 K": [0.65, 0.65, 0.67, null], "900 K": [0.68, 0.68, 0.7, 0.87]}, "seebeck_mass_in_electron_masses": {"300 K": [0.61, 0.61, 0.62, null], "600 K": [0.62, 0.62, 0.63, null], "900 K": [0.63, 0.63, 0.63, 0.66]}, "highest_power_factor_over_relaxation_time_1e10_W_per_m_K2_s": {"300 K": 3.2, "600 K": 8.8, "900 K": 16}, "doping_at_that_power_factor_per_cm3": {"300 K": 4e+19, "600 K": 1e+20, "900 K": 2e+20}, "seebeck_coefficient_at_that_power_factor_microvolt_per_K": {"300 K": -130, "600 K": -135, "900 K": -139}, "gap_of_these_bands_eV": 4.14}, "ground_state": {"method": "r²SCAN", "program": "dft", "energy_above_hull_meV_per_atom": 43, "magnetic_order": "none"}, "notes_on_the_results": {"notes": ["The bands have a gap of 4.14 eV, against a gap of 4.13 eV without spin–orbit coupling.", "Within 0.3 eV of their bottom, the conduction bands have minima at Γ (one valley).", "A null Seebeck coefficient at one doping is where the Fermi level would lie over 0.5 eV beyond the gap, which wasn't calculated."]}, "run_times": {"this_property": ["r²SCAN+SOC single point with band energies, 3 runs (10 atoms, 72 k-points): from 6 s (bands at 31 k-points) to 20 s (bands at 119 k-points) on 16 vCPUs (Intel Xeon), summing to 45 s.", "BoltzTraP2, band interpolation and Boltzmann transport (10 atoms, 14 bands, 205 irreducible k-points): 8 s on 4 vCPUs (AMD EPYC).", "BoltzTraP2, band interpolation and search for valleys (10 atoms, 14 bands, 205 irreducible k-points): 4 s on 4 vCPUs (AMD EPYC).", "Together these used 13 vCPU-minutes."]}}